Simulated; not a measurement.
{"formula": "Sr3Al2O6", "space_group": "I4/mmm", "property": "surface energy and band edges", "of": {"face": "(1 0 1)", "termination": "AlO, with O at 0.36 Å beneath it as cut"}, "method": {"name": "r²SCAN on a slab, with HSE06 for the band edges that are marked so", "program": "dft", "known_error": "In our tests on ten faces, ionisation energies were on average 0.4 eV off in HSE06 and 0.8 in r²SCAN, and up to 1.1 and 1.7 too low (MgO), and seven faces' affinities 0.3 and 0.4 eV off on average, and up to 0.9 and 1.2; the surface energy is untested."}, "notes": ["The cut breaks 20.8 Sr–O (2.55 to 2.71 Å) and 5.2 Al–O (1.91 Å) bonds per nm², for the two new faces together.", "The slab is bare and stoichiometric. A learned potential (PET-OMat) chose its cut and starting positions, from which r²SCAN relaxed it, with its middle held. A reconstruction may have been missed.", "The remaining notes are on the crystal's structure and ground state.", "The gap in r²SCAN is typically 20 to 30% too narrow, by our tests."], "values": {"surface_energy_J_per_m2": 1.04, "ionisation_energy_eV": 4.33, "electron_affinity_eV": 1.69, "ionisation_energy_hse06_eV": 5.07, "electron_affinity_hse06_eV": 1.42, "gap_at_face_eV": 2.64, "tensile_surface_stress_averaged_over_directions_N_per_m": 2.6, "outer_atoms_move_out_from_slab_middle_A": {"Al": -0.17, "O": 0.13}}, "structure": {"cell": {"a": 3.75, "c": 20.174}, "sites": [["Sr", "2a", 0, 0, 0], ["Sr", "4e", 0, 0, 0.1826], ["Al", "4e", 0, 0, 0.396], ["O", "4e", 0, 0, 0.307], ["O", "8g", 0, 0.5, 0.0858]], "relaxed_in": "r²SCAN", "starting_structure": "a calculated one from the Alexandria database", "slab": {"atoms": 55, "thickness_A": 18.4, "surface_cell": {"a": 3.75, "b": 10.43, "gamma": 100.4}}}, "ground_state": {"method": "r²SCAN", "program": "dft", "energy_above_hull_meV_per_atom": 43, "magnetic_order": "none"}, "run_times": {"this_property": ["The learned potential PET-OMat, first guess at the structure, which DFT may not use (11 atoms): 6 s on 4 vCPUs (Intel Xeon).", "The learned potential PET-OMat, screening and relaxations of candidate slabs, 3 runs (at most 128 atoms): from 48 s (1 face) to 5.3 min (13 faces) on 16 vCPUs (AMD EPYC), summing to 9.2 min.", "r²SCAN relaxation in a fixed cell (22 atoms, 25 k-points, cell with vacuum, 5 steps): 13 s on 4 vCPUs (Intel Xeon 6975P-C).", "r²SCAN single point, 2 runs: 4 s (11 atoms, 108 k-points) and 14 s (22 atoms, 36 k-points, cell with vacuum) on 4 vCPUs.", "r²SCAN relaxation in a fixed cell, 5 runs (cell with vacuum): from 9 s (33 atoms, 25 k-points, 2 steps) to 36 s (66 atoms, 10 k-points, 6 steps) on 16 vCPUs (AMD EPYC), summing to 1.8 min.", "r²SCAN single point, 7 runs: from 9 s (22 atoms, 16 k-points, cell with vacuum) to 32 s (33 atoms, 12 k-points, cell with vacuum) on 4 vCPUs (AMD EPYC), summing to 2.4 min.", "r²SCAN single point, 3 runs (12 k-points, cell with vacuum): from 20 s (55 atoms) to 27 s (66 atoms) on 16 vCPUs (AMD EPYC), summing to 67 s.", "r²SCAN single point with band energies, 3 runs (cell with vacuum): from 16 s (33 atoms, 36 k-points, bands at 23 k-points) to 62 s (66 atoms, 12 k-points, bands at 24 k-points) on 16 vCPUs (AMD EPYC), summing to 1.9 min.", "r²SCAN single point with band energies, 2 runs (11 atoms, bands at 1 k-point): 5 s (72 k-points) and 5 s (49 k-points) on 4 vCPUs (AMD EPYC).", "HSE06 single point with band energies (11 atoms, 72 k-points, bands at 1 k-point): 9 s on 16 vCPUs (AMD EPYC).", "HSE06 single point, 3 runs (cell with vacuum): from 18 s (22 atoms, 16 k-points) to 49 s (44 atoms, 4 k-points) on 16 vCPUs (AMD EPYC), summing to 1.8 min.", "Together these used 4.5 vCPU-hours.", "These runs were for 3 cuts of its faces together."]}}